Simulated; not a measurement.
{"step": "CH3CH2OH* + F* → CH3CH2O* + HF*", "covered_by": "F*, 12 in the cell, or 11.6 a nm²", "face": "Ir(111)", "about": "Part of a network of reactions for the thermal atomic layer deposition of Ir on itself. In rev-vdW-DF2's tests of this slab with Cl, CO and an adatom, a finer k-mesh than the energies' moved an energy of adsorption by up to 0.02 eV (1.0%), a wider cell (where the site was the same) by 0.05 eV (2.3%), and more held layers by 0.06 eV (2.9%), where the percentages are of those energies' mean size.", "method": "Plane-wave PAW DFT in our DFT code. rev-vdW-DF2 made the structures and vibrations, from starts that learned potentials proposed, and r²SCAN+rVV10, optB88-vdW and RPBE are single points on those structures. optB88-vdW is close kin to rev-vdW-DF2, so their agreement shows little. RPBE has no dispersion, so it binds large fragments too weakly, to the slab and to each other. A star marks what is adsorbed. Energies are electronic, with no zero-point energy unless they say so. PET-MAD ran with D3 dispersion. The slab is Ir96, with its lowest 64 atoms held, in a cell of 1.03 nm² by 30 Å, with a dipole correction. Its k-mesh is 2×2 shifted for structures and 3×3 shifted for energies, which are extrapolated from a Gaussian smearing of 0.2 eV. Each energy had a search for lower electronic states. rev-vdW-DF2's also tested for a magnet, and the other methods have spin only where it found one. In a bond or a structure the slab's atoms are marked (s) and the layer's (l), and z is from the slab's highest atom under the layer alone. Atoms count as bonded within 1.22 times the sum of their covalent radii plus 0.1 Å, and hollows of different stacking aren't told apart. Wavenumbers are with the slab held still, so by the reduced mass the stretch of a bond to one of its atoms is too low, by up to about half where that atom is much the lighter. The layer is held still too, so the stretch of a heavy atom's bond to one of its light atoms can be several times too low. The layer's copies are spectators, and whatever the equation names is added to them. Every structure has that same count, which stay whole on the slab but are arranged anew, and its energy is taken against the layer alone, as its own search arranged it, which needn't be the lowest way. What is added can squeeze the spectators into the rest of a small cell, which can cost more than on a wide face at this coverage. Only a metal atom that is added, bare or in a complex, may bond to spectators, and not if one of its ligands is their like. Any other bond to one counts as another species, and so as another step. Whether such a layer would form, or last at a process's temperature, isn't tested here. Each reactant and product is at its lowest found, in a cell of its own with the whole layer.", "the_layer_alone_in_rev-vdW-DF2": {"copies_by_their_bonds": {"F to 1 Ir": 12}}, "search": "The learned potential PET-MAD began 18 scans and 40 guesses with the bonds half made, tried tops in 64 further arrangements of the spectators, and refined the lowest. DFT tried 2 of its lowest paths, and a lower one may exist. Moves between sites, of the spectators too, are taken to be faster than the step.", "known_errors": ["Against 15 barriers of small molecules on Ru, Rh, Ir and NiAl, derived from measurements (three are those of functionals that match molecular beams, one of them RPBE), the mean absolute error was 0.41 eV (46% of the mean size) in rev-vdW-DF2, 0.50 (55%) in r²SCAN+rVV10, 0.35 (39%) in optB88-vdW and 0.16 (18%) in RPBE. On average rev-vdW-DF2 put the 7 from the gas 0.56 eV (77%) too low, the 5 splittings on the surface 0.29 eV (31%) too low and the 3 recombinations 0.28 eV (22%) too high. In rev-vdW-DF2, 29 differences between them of over 0.2 eV (0.87 on average) were 58% off, and 86% had the right sign. So rev-vdW-DF2 missed our pass mark (0.2 eV and 25%, with differences under 50% off and 85% right in sign). RPBE met it. Trends between faces are barely tested. No measured case had a halogen, a precursor or a large ligand, or was on Mo or a silicide.", "That check is of clean faces. Among spectators only two values were checked, water's binding among O on Ru and CO's barrier to burning among O on Rh (with 0.44 of a layer, against the measured 0.5), and the mean absolute error was 0.18 eV (20% of the mean size) in rev-vdW-DF2, 0.33 (37%) in r²SCAN+rVV10, 0.18 (21%) in optB88-vdW and 0.27 (30%) in RPBE. These are too few for a pass.", "A lower arrangement may exist. A fragment that is no step's reactant has seldom had such a start.", "Of 161 random states and tops on covered faces, a search twice as long from another seed found one lower by over 0.1 eV for 29 (18%), by 1.12 eV at most, and only a higher one for 25. It found one for 1 of the 2 that had none.", "In 14 random cases with no spin in the narrower cells, VASP's r²SCAN+rVV10 gave the saddles' heights over their two ends within 0.008 eV of this program's on average (1.0% of their mean size), and 0.04 eV at worst."], "outcome": "On the lowest proposed path DFT couldn't converge this step's saddle, so the barrier is only an estimate, which may be too high or too low. The top is no stationary point: DFT relaxed it with its reacting coordinates held where PET-MAD's path was highest, and with springs on any other bond within the adsorbate that was about to part. ", "top_above_the_reactants_eV": {"clean": {"rev-vdW-DF2": 0.14, "r²SCAN+rVV10": 0.24, "optB88-vdW": 0.16, "RPBE": 0.1}}, "in_rev-vdW-DF2": {"apart": {"CH3CH2OH*": "O to 1 Ir", "F*": "F to 1 Ir", "CH3CH2O*": "O to 3 Ir"}, "at_the_top": {"bonds_to_the_slab_Å": {"H7–Ir(s)": [1.87], "O8–Ir(s)": [2.0], "F10–Ir(s)": [2.2]}, "own_bonds_Å": {"C1–C5": 1.51, "C5–H7": 1.24, "C5–O8": 1.36}, "bader_charge_e": 0.01, "bader_charges_e": {"C1": 0.03, "C5": 0.58, "O8": -0.93, "F10": -0.64}, "work_function_eV": {"the_layer_alone": 8.29, "with_it": 7.15}, "wavenumbers_cm-1": "578i 78 101 180 202 203 246 257 289 303 368 575 814 840 888 971 1021 1072 1181 1266 1300 1340 1406 1423 1632 2654 2944 3022 3047 3357", "to_the_nearest_spectators_Å": ["H9–F(l) 1.89", "H6–F(l) 2.63", "F10–F(l) 2.70"]}}, "notes": ["Where a top lies below the reactants or the products, the barrier is only the rise to the higher of those."], "run_times": ["a search for a fragment's layers with the learned potential PET-MAD (118 atoms): 2,085 s on 16 vCPUs (AMD EPYC).", "anneals by molecular dynamics, and relaxations with a learned potential, and not DFT (108 atoms): 127 s on one shared H100.", "relaxations with a learned potential, and not DFT (108 atoms): 1 s on one shared H100.", "rev-vdW-DF2 relaxation of a slab in our DFT code, 4 runs (108 atoms): 71 to 156 s each on 16 vCPUs (AMD EPYC).", "rev-vdW-DF2 single point on a slab in our DFT code, with a search for lower electronic states, 4 runs (108 to 118 atoms): 86 to 1,190 s each on 16 vCPUs (AMD EPYC, Intel Xeon).", "a search for a fragment's poses with the learned potential PET-MAD (105 atoms): 680 s on 16 vCPUs (AMD EPYC).", "a search for a step's saddles with the learned potential PET-MAD, 2 runs (106 to 118 atoms): 1,883 to 2,234 s each on 16 vCPUs (AMD EPYC).", "a search for a fragment's poses among spectators with the learned potential PET-MAD (117 atoms): 790 s on 16 vCPUs (Intel Xeon).", "rev-vdW-DF2 search for a saddle and its ends in our DFT code, with the learned potential PET-MAD choosing the steps (118 atoms): 2,766 s on 16 vCPUs (Intel Xeon).", "r²SCAN+rVV10 single point on a slab in our DFT code, with a search for lower electronic states, 2 runs (108 to 118 atoms): 534 to 1,062 s each on 16 vCPUs (Intel Xeon).", "optB88-vdW single point on a slab in our DFT code, with a search for lower electronic states, 2 runs (108 to 118 atoms): 103 to 207 s each on 16 vCPUs (AMD EPYC, Intel Xeon).", "RPBE single point on a slab in our DFT code, with a search for lower electronic states, 2 runs (108 to 118 atoms): 83 to 176 s each on 16 vCPUs (AMD EPYC, Intel Xeon).", "rev-vdW-DF2 force constants of an adsorbate by finite differences in our DFT code, 2 runs (118 atoms): 709 to 1,319 s each on 16 vCPUs (AMD EPYC, Intel Xeon)."]}